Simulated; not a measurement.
{"formula": "Cu2MnS3", "space_group": "Cmc2_1", "property": "band gap", "method": {"name": "HSE06, without phonons or spin–orbit coupling", "program": "dft", "known_error": "In our tests HSE06 and r²SCAN disagreed on which magnets are half-metals, as on Co₂MnSi and Co₂FeSi, and we have no test of one spin's gap against measurement."}, "notes": ["HSE06 exaggerates a metal's splitting of the spins, and can make a half-metal of one that really has no such gap, or no moments.", "The calculation keeps the crystal's symmetry, so it could miss a gap that needs orbitals or charges to order, or atoms to pair.", "The remaining notes are on the crystal's structure and ground state.", "Without a U, r²SCAN can turn an insulating sulfide or selenide with moments into a metal, as r²SCAN did GaV₄S₈ in our tests, though most such metals had no gap in HSE06 either.", "r²SCAN can give a metal moments that are too large, or that the real one lacks, and can choose the wrong order."], "caution": "The crystal's structure or ground state is in some doubt; see the notes after the results.", "values": {"band_gap_eV": 0.0, "gap_of_one_spin_eV": 3.21}, "structure": {"cell": {"a": 10.946, "b": 6.369, "c": 6.275}, "sites": [["Cu", "8b", 0.1687, 0.1643, 0], ["Mn", "4a", 0, 0.3304, 0.4903], ["S", "4a", 0, 0.3273, 0.8629], ["S", "8b", 0.1686, 0.164, 0.36]], "relaxed_in": "r²SCAN", "starting_structure": "a calculated one from the Alexandria database"}, "ground_state": {"method": "r²SCAN", "program": "dft", "energy_above_hull_meV_per_atom": 29, "band_gap_eV": 0.0, "magnetic_order": "ferrimagnetic"}, "notes_on_the_results": {"notes": ["It is a half-metal in HSE06: the minority spin has a gap of 3.21 eV, with the Fermi level about 0.3 eV above the gap's lower edge.", "In r²SCAN it isn't a half-metal.", "The remaining notes are on the crystal's structure and ground state.", "Another structure of this formula, one from Alexandria in space group Fdd2, lies 13 meV per atom below the crystal."]}, "run_times": {"this_property": ["HSE06 single point with band energies (12 atoms, 105 k-points, bands at 15 k-points, spin-polarised): 2.1 min on 16 vCPUs (AMD EPYC).", "HSE06 single point with band energies (12 atoms, 105 k-points, bands at 15 k-points, spin-polarised): 98 s on 32 vCPUs (Intel Xeon).", "PBEsol+U single point, 2 runs (12 atoms, 3×3×3 k-mesh, spin-polarised): 6 to 7 s each on 4 vCPUs (AMD EPYC).", "PBEsol+U search for the lowest filling of the orbitals (12 atoms, 3×3×3 k-mesh, spin-polarised, light settings): 9 s on 4 vCPUs (AMD EPYC).", "Together these used 87 vCPU-minutes."]}}